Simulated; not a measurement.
{"formula": "C15H11Br2CuN2O", "space_group": "P-1", "property": "spin–orbit splittings at the band edges", "method": {"name": "r²SCAN with spin–orbit coupling", "program": "dft", "known_error": "In our tests on 11 semiconductors with no atom heavier than tellurium, r²SCAN's split-off energies were typically 5% under the measured ones (in Carrier and Wei, arXiv:cond-mat/0403409), while its gaps are usually too narrow, and its spin splittings have had only one test against measurement (Sakano et al., arXiv:1205.3005)."}, "notes": ["The bands, and so the gap, were made self-consistent with spin–orbit coupling, with no atom moved.", "The crystal has an inversion, which with time reversal keeps every level twofold, so no band's spins are split.", "Coordinates of k are in the reciprocal axes of the conventional cell.", "The remaining notes are on the crystal's structure and ground state.", "r²SCAN binds monovalent Cu in oxides too weakly against divalent Cu and the metal, by about 0.1 eV for each Cu atom in our test against measurement. So it makes Cu₂O unstable against CuO and Cu, though the real one is stable. r²SCAN binds monovalent Cu in halides too weakly against divalent Cu and the metal, by 0.3 to 0.5 eV for each Cu atom in our tests against measurement. So it makes the real CuCl, CuBr and CuI unstable, and halides with less Cu too stable.", "r²SCAN+rVV10 puts Cu's and Ag's filled d levels too high, so such a compound's gap is typically 0.6 to 1.1 eV too narrow, and can close."], "structure": {"cell": {"a": 8.435, "b": 9.25, "c": 10.127, "alpha": 91.08, "beta": 96.65, "gamma": 114.52}, "sites": [["N", "2i", 0.1566, 0.4271, 0.0096], ["N", "2i", 0.2992, 0.6597, 0.7436], ["H", "2i", 0.012, 0.3123, 0.1609], ["H", "2i", 0.0784, 0.7726, 1.0063], ["H", "2i", 0.104, 0.2017, 0.0772], ["H", "2i", 0.1796, 0.8301, 0.3888], ["H", "2i", 0.28, 0.0877, 0.5206], ["H", "2i", 0.3265, 0.8091, 0.1976], ["H", "2i", 0.3289, 0.4366, 0.2651], ["H", "2i", 0.353, 0.1385, 0.028], ["H", "2i", 0.3699, 0.3563, 0.6564], ["H", "2i", 0.4281, 0.9505, 0.8675], ["H", "2i", 0.4699, 0.6728, 0.5416], ["Cu", "2i", 0.1035, 0.5422, 0.6097], ["C", "2i", 0.0416, 0.2841, 0.0642], ["C", "2i", 0.1312, 0.468, 0.8829], ["C", "2i", 0.2867, 0.9346, 0.3614], ["C", "2i", 0.2919, 0.6131, 0.8639], ["C", "2i", 0.321, 0.5336, 0.0738], ["C", "2i", 0.3432, 0.0798, 0.4351], ["C", "2i", 0.348, 0.2379, 0.8381], ["C", "2i", 0.369, 0.9234, 0.2525], ["C", "2i", 0.3972, 0.5277, 0.2006], ["C", "2i", 0.4082, 0.6527, 0.9889], ["C", "2i", 0.4232, 0.2316, 0.9661], ["C", "2i", 0.4345, 0.3554, 0.7551], ["C", "2i", 0.4406, 0.7968, 0.7115], ["C", "2i", 0.4815, 0.2136, 0.4007], ["C", "2i", 0.4955, 0.9429, 0.7846], ["O", "2i", 0.0025, 0.4009, 0.7981], ["Br", "2i", 0.0985, 0.3414, 0.4559], ["Br", "2i", 0.1226, 0.0768, 0.7718]], "relaxed_in": "r²SCAN+rVV10", "starting_structure": "a measured one from the Crystallography Open Database"}, "values": {"r²SCAN_gap_without_the_coupling_eV": 0.52, "r²SCAN_gap_with_the_coupling_eV": 0.52, "valence_top_at": "zone-boundary point k = (0.5, 0, 0)", "conduction_bottom_at": "zone-boundary point k = (0, 0.5, 0)", "valence_spin_splitting_meV": 0, "valence_spin_splitting_coefficient_α_eV_Å": 0, "conduction_spin_splitting_meV": 0, "conduction_spin_splitting_coefficient_α_eV_Å": 0}, "ground_state": {"method": "r²SCAN+rVV10", "program": "dft", "energy_above_hull_meV_per_atom": 272, "magnetic_order": "none"}, "notes_on_the_results": {"notes": ["Without the coupling, neither edge is a threefold level that lies clear of the other bands, so no split-off energy is given."]}, "run_times": {"this_property": ["r²SCAN single point, 2 runs (64 atoms): 19 s (18 k-points) and 45 s (60 k-points) on 16 vCPUs (Intel Xeon).", "r²SCAN single point with band energies, 2 runs (64 atoms, 48 k-points): 36 s (bands at 140 k-points) and 78 s (bands at 46 k-points) on 16 vCPUs.", "r²SCAN+SOC single point with band energies (64 atoms, 24 k-points, with a search for the band edges over many further k-points): 43 s on 16 vCPUs (Intel Xeon).", "Together these used 59 vCPU-minutes."]}}